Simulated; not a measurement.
{"formula": "Mg3MnNi2", "space_group": "Fd-3m", "property": "surface energy and work function", "of": {"face": "(1 1 1)", "terminations": ["Mn, with 3 Mg at 0.49 Å beneath it as cut", "3 Mg, with 3 Ni at 1.46 Å beneath it as cut"]}, "method": {"name": "r²SCAN on a slab", "program": "dft", "known_error": "In our r²SCAN tests on four faces of Fe and Ni, work functions were 0.25 to 1.0 eV too low, and Fe's mean surface energy matched measurement; other magnets' are untested."}, "notes": ["The slab was started in the crystal's magnetic order, and no other was tried at the face.", "The surface stress is rough: in our test on one face of a metal, it went from 0.8 to 1.9 N/m with the mesh and the thickness.", "The moments are sizes, for each element's outermost atoms, however deep those lie. Each is within a sphere whose radius is about 0.4 of its atom's shortest bond, so a change in that bond at the face changes the value by that alone.", "The cut breaks 31.7 Mg–Mg (2.98 to 3.23 Å), 10.6 Mg–Ni (2.78 Å), 5.3 Mg–Mn (2.85 Å) and 5.3 Mn–Ni (2.46 Å) bonds per nm², for the two new faces together.", "The slab's two sides differ, so its energy and stress are their means, and any pair of numbers is in the order of the terminations.", "The slab is bare and stoichiometric. A learned potential (PET-OMat) chose its cut and starting positions, from which r²SCAN relaxed it, with its middle held. A reconstruction may have been missed, and no other thickness was tried.", "The remaining notes are on the crystal's structure and ground state.", "r²SCAN can give a metal moments that are too large, or that the real one lacks, and can choose the wrong order."], "caution": "The crystal's structure or ground state is in some doubt; see the notes after the results.", "structure": {"origin_choice": 2, "cell": {"a": 11.458}, "sites": [["Mg", "48f", 0.4255, 0.125, 0.125], ["Mn", "16c", 0, 0, 0], ["Ni", "32e", 0.2048, 0.2048, 0.2048]], "relaxed_in": "r²SCAN", "starting_structure": "a calculated one from the Materials Project", "slab": {"atoms": 48, "thickness_A": 13.2, "surface_cell": {"a": 8.1, "b": 8.1, "gamma": 120.0}}}, "values": {"mean_surface_energy_J_per_m2": 1.18, "work_function_eV": [3.46, 3.21], "mean_tensile_surface_stress_averaged_over_directions_N_per_m": 0.8, "outer_atoms_move_out_from_slab_middle_A": [{"Mn": -0.01}, {"Mg": -0.09}], "moment_within_spheres_of_topmost_atoms_μB": [{"Mn": 4.0, "Ni": 0.48}, {"Mn": 3.38, "Ni": 0.39}], "their_moment_within_spheres_in_the_crystal_μB": [{"Mn": 3.39, "Ni": 0.4}, {"Mn": 3.39, "Ni": 0.4}]}, "ground_state": {"method": "r²SCAN", "program": "dft", "energy_above_hull_meV_per_atom": 0, "magnetic_order": "ferromagnetic", "kind_of_order_is_decided_in_this_method": false}, "notes_on_the_results": {"notes": ["Another cut of this face gives 1.18 J/m².", "The remaining notes are on the crystal's structure and ground state.", "The magnetic order is undecided, since the lowest states are too close to rank with confidence."]}, "run_times": {"this_property": ["The learned potential PET-OMat, first guess at the structure, which DFT may not use (24 atoms): 9 s on 4 vCPUs (AMD EPYC).", "The learned potential PET-OMat, screening and relaxations of candidate slabs, 3 runs (at most 96 atoms): from 49 s (1 face) to 2.1 min (6 faces) on 16 vCPUs, summing to 4.7 min.", "r²SCAN relaxation in a fixed cell, 5 runs (spin-polarised, cell with vacuum): from 53 s (48 atoms, 25 k-points, 4 steps) to 9.8 min (72 atoms, 20 k-points, 5 steps) on 16 vCPUs, summing to 17 min.", "r²SCAN relaxation in a fixed cell (96 atoms, 15 k-points, spin-polarised, cell with vacuum, 4 steps): 11 s on one H100 GPU.", "r²SCAN single point, 3 runs (spin-polarised): from 3.4 min (48 atoms, 49 k-points, cell with vacuum) to 12 min (24 atoms, 560 k-points) on 4 vCPUs, summing to 27 min.", "r²SCAN single point, 8 runs (spin-polarised): from 80 s (48 atoms, 49 k-points, cell with vacuum) to 11 min (72 atoms, 35 k-points, cell with vacuum) on 16 vCPUs, summing to 34 min.", "Together these used 16 vCPU-hours and 11 s of an H100.", "These runs were for 6 cuts of its faces together."]}}